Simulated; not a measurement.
{"formula": "Au4InBi", "space_group": "Cmcm", "property": "plasma frequency and Fermi velocity", "method": {"name": "r²SCAN", "program": "The DFT code and BoltzTraP2 26.3.1", "known_error": "In our tests on 28 metals, its plasma frequencies missed the measured ones by 13% in the median and were mostly too high, most of all in the magnets Fe and FeSn, at 1.7 and 2.6 times the measured."}, "notes": ["BoltzTraP2 interpolated the bands from 987 irreducible k-points. The sums over the Fermi surface are at 300 K, without spin–orbit coupling. The plasma frequency is Drude's, unscreened. All electrons are taken to have one mean free path λ, which isn't calculated. Correlations that make electrons heavier are left out."], "structure": {"cell": {"a": 3.917, "b": 18.657, "c": 6.934}, "sites": [["Au", "4a", 0, 0, 0], ["Au", "4c", 0, 0.4374, 0.25], ["Au", "8f", 0, 0.157, 0.5464], ["In", "4c", 0, 0.2596, 0.25], ["Bi", "4c", 0, 0.5957, 0.25]], "relaxed_in": "r²SCAN", "starting_structure": "a calculated one from the Alexandria database"}, "values": {"plasma_frequency_eV": 4.91, "rms_fermi_velocity_1e5_m_per_s": 8.02, "resistivity_times_mean_free_path_1e-16_ohm_m2": 17.5, "lowest_plasma_frequency_eV": 3.78, "highest_plasma_frequency_eV": 5.4, "resistivity_times_mean_free_path_along_best_axis_1e-16_ohm_m2": 14.6, "resistivity_times_mean_free_path_along_worst_axis_1e-16_ohm_m2": 27.4}, "ground_state": {"method": "r²SCAN", "program": "dft", "energy_above_hull_meV_per_atom": 62, "magnetic_order": "none"}, "notes_on_the_results": {"notes": ["The plasma frequency is 5.40 eV along c, 5.36 along a and 3.78 along b, with a root mean square of 4.91. On their own k-mesh, these sums have 0.30 states per eV and atom at the Fermi level.", "The resistivity times λ is 14.6 × 10⁻¹⁶ Ω m² along c, 15.0 along a and 27.4 along b, with a harmonic mean of 17.5."]}, "run_times": {"this_property": ["r²SCAN single point with band energies, 8 runs (12 atoms, 200 k-points): from 13 s (bands at 156 k-points) to 65 s (bands at 320 k-points) on 16 vCPUs, summing to 3.4 min.", "BoltzTraP2, band interpolation and Boltzmann transport, 4 runs (12 atoms): from 6 s (7 bands, 71 irreducible k-points) to 13 s (8 bands, 987 irreducible k-points) on 4 vCPUs (Intel Xeon), summing to 35 s.", "Together these used 57 vCPU-minutes."]}}